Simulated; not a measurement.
{"defect": "N in place of O", "place": "2.1 Å from the electrode's outer plane at interface 1", "stack": "monoclinic HfO₂(001) between TaC(001) electrodes", "series": ["N in place of O, in a stack of monoclinic HfO₂(001) between TaC(001) electrodes, by its depth", "Impurities in place of O at interface 1, in a stack of monoclinic HfO₂(001) between TaC(001) electrodes, by the element", "N in place of O at the interface, for monoclinic HfO₂ between electrodes, by the electrode"], "model": "The clean cell has 310 atoms and an area of 132 Å², with sides of 11.5 and 11.6 Å. It repeats the electrode and the oxide with no vacuum, so it's a shorted capacitor with two interfaces, whose outer planes of metal are 19.3 Å apart. The electrode is 5 atomic planes of rock-salt TaC(001). It's strained by +1.8% and +0.5% in the plane, to fit the oxide, which has r²SCAN's lattice. The oxide has its exact formula, with no further oxygen for the electrode. From interface 1 to 2, its planes of 10 cations have 13, 17, 20, 20, 20, 18 and 12 O atoms before, between and after them. The electrode has drawn O outwards, so that the oxide's outer layers are rebuilt and have O vacancies of their own. The learned potential PET-MAD annealed its faces from 2200 K, with springs that kept the electrode whole and the layers from mixing. r²SCAN took the lowest of 2 such stacks, tried 14 local disturbances on it (none of the last round lowered it by over 0.06 eV), and relaxed its atoms and period. It is one model, and a real interface has many structures. ", "method": "Plane-wave PAW DFT, with waves that fade out about a cutoff of 510 eV and end at 561, a shifted 2×2×1 k-mesh and 0.2 eV of Gaussian smearing, extrapolated to none. The meta-GGA r²SCAN relaxed all the atoms. The screened hybrid HSE06, the meta-GGA LAK and the GGA PBEsol are single points on its structures. Each functional's last run had a search for lower electronic states, and a free spin unless a note says otherwise. A hybrid gives the oxide the widest gap of these, and is the least suited to the metal. The learned potential PET-MAD relaxed 14 starts at this site. r²SCAN relaxed 1 of the resulting forms. Before r²SCAN's lowest form was chosen, another learned potential relaxed 64 distortions of the best so far, and r²SCAN relaxed 2 of the new forms that it gave. The lattice is the clean stack's. Every formation energy includes r²SCAN's step to a 4×4×1 mesh, which is +0.03 eV. The oxide's band edges are its bulk's in the same functional, lined up by the potential at its inner atoms. The cell is neutral, so any charge on the defect comes from the electrodes, whose Fermi level sets it. Every value is for this cell's 7.5 × 10¹³ defects per cm², with no correction to a lone defect. Inside the oxide that density favours smaller charges, lowers a positive defect's levels and raises a negative one's. No value has vibrations or temperature.", "known_errors": "Against 10 measured barriers for electrons, in stacks with stoichiometric interfaces, HSE06 was 1.34 eV off on average (42% of their size), mostly too low. That failed our check, as it did no better between like cases than predicting no change. Against 8 measured barriers for electrons, in stacks with oxidised interfaces, HSE06 was 0.80 eV off on average (25% of their size), mostly too low. That failed our check, as it did no better between like cases than predicting no change. A defect's shift of the barrier had the measured sign in 9 of 9 cases in HSE06, as a median over sites, though 7 of those medians were under 0.1 eV. No formation energy or size of a shift was checked. Where this model's barriers differ from a real gate's, a defect inside the oxide can take another charge there, and its energy differs by about its charge times that. In r²SCAN, doubling the cell's area (at one k-point) lowered the formation energies of charged defects inside the oxide by 0.07 to 0.21 eV in HfO₂ (four cases, averaging 3.5% of their mean size) and by 0.4 to 0.5 eV in SiO₂ (three, 23%). It moved two in amorphous Al₂O₃ by −0.1 and +0.7 eV, the second of which had rebuilt the small cell's glass, and two at an interface by up to 0.06 eV. A harder search, from other random starts, agreed within 0.02 eV in 22 of 23 sampled cases, and lowered one O vacancy in a glass by 1.4 eV (23%). Both used only PET-MAD. Further starts from another learned potential lowered 5 of 50 cases by over 0.1 eV, by a median of 0.4 eV (19%) and up to 4.8, and the method says whether this case had those. No search annealed, so a lower form can still be missed, above all in a glass.", "notes": ["The barrier's shift is this form's, and not the defect's in general. In r²SCAN another form, in which no atom has left its site, is 0.02 eV higher, and at this cell's density shifts it by +0.03 eV instead of +0.35.", "So the bands' shifts may include about that much of the stack's own rearrangement."], "conventions": "A formation energy exchanges atoms with N₂ molecules and O₂ molecules. Edges and peaks count from the Fermi level, and the near atoms' places from the defect, with z rising through the oxide from interface 1 to 2. The barrier runs from the Fermi level to the oxide's conduction edge. The bands' shift fades towards a far electrode because the two are shorted. The barrier's shift follows that of the bands back to the nearer interface, and a positive one raises the electrode's effective work function. A peak is one in the density of Kohn–Sham states on the oxide's atoms near the defect, between −5 and +2.8 eV, and isn't a charge transition level. An orbital of both spins that lay wholly on those atoms would count as two states.", "the_site_in_the_clean_stack_in_r²SCAN": [{"atom": "O133", "bonds_angstrom": ["Hf 1.93", "Hf 2.08", "Ta 2.18"], "bader_charge": -1.3}], "formation_energy_eV": {"HSE06": 3.09, "LAK": 2.96, "r²SCAN": 3.05, "PBEsol": 3.12}, "shift_of_that_barrier_eV": {"HSE06": 0.38, "LAK": 0.36, "r²SCAN": 0.35, "PBEsol": 0.32}, "agreement_of_the_functionals": {"formation_energy": "the same sign in all, with a spread of 0.16 eV, or 5% of its mean size", "shift_of_the_barrier": "the same sign in all, with a spread of 0.06 eV, or 17% of its mean size"}, "relaxed_structure": {"r²SCAN": {"bonds_angstrom": {"N311": {"Hf142": 1.92, "Hf149": 2.03, "Ta123": 2.08}}, "new_bonds_between_host_atoms_angstrom": {"O154–Hf175": 2.06}, "broken_bonds_angstrom": {"Ta124–O154": 3.47, "Hf175–O195": 3.17}, "largest_move_of_a_host_atom_angstrom": {"within 5 Å": 1.05, "beyond": 0.29}, "near_atoms_angstrom": {"N311": [0.0, 0.0, 0.0], "Hf142": [1.75, 0.53, 0.59], "Hf149": [-1.89, -0.67, 0.32], "Ta123": [0.37, -0.22, -2.04], "O152": [1.92, -1.32, 1.51], "C120": [-1.88, -0.64, -2.01], "O163": [0.91, 0.69, 2.58], "C112": [-0.07, 1.99, -2.14], "O158": [-1.42, -2.7, 0.1], "O154": [-2.5, 1.37, 1.21], "C111": [2.55, 0.21, -1.79], "O157": [1.96, 2.58, 0.35], "C105": [0.83, -2.43, -2.04], "O169": [-2.22, -1.07, 2.54], "Ta124": [-2.3, 1.49, -2.25], "Ta110": [-1.42, -2.79, -2.12], "Ta116": [2.17, 2.43, -2.07]}}}, "other_minima_without_the_electronic_search": {"r²SCAN": [{"eV_higher": 0.92, "bonded_to": "two Hf and one Ta"}]}, "electrons": {"HSE06": {"those_edges_as_the_layer_of_defects_shifts_them_eV": {"valence": -4.61, "conduction": 1.07}, "peaks_that_it_adds_in_that_gap": [{"eV": -4.02, "state": "filled", "states_on_the_near_atoms": 0.9, "mostly_on": ["N311"]}, {"eV": -2.46, "state": "filled", "states_on_the_near_atoms": 0.5, "mostly_on": ["N311"]}], "bader_electrons_gained_by_the_electrode": -0.27, "bader_charges": {"N311": -1.64, "Hf142": 2.53, "Hf149": 2.58, "Ta123": 2.17}, "their_changes_from_the_clean_stack": {"Hf142": -0.06, "Hf149": -0.02, "Ta123": 0.11}, "spin_on_the_near_atoms_muB": 0.0, "shift_of_the_oxide's_bands_eV_by_distance_from_that_interface": {"5 Å": 0.21, "7 Å": 0.25, "10 Å": 0.21, "13 Å": 0.16, "15 Å": 0.09}}, "LAK": {"those_edges_as_the_layer_of_defects_shifts_them_eV": {"valence": -3.98, "conduction": 0.82}, "peaks_that_it_adds_in_that_gap": [{"eV": -3.48, "state": "filled", "states_on_the_near_atoms": 0.7, "mostly_on": ["N311"]}, {"eV": -2.18, "state": "filled", "states_on_the_near_atoms": 0.6, "mostly_on": ["N311"]}], "bader_electrons_gained_by_the_electrode": -0.28, "bader_charges": {"N311": -1.65, "Hf142": 2.54, "Hf149": 2.6, "Ta123": 2.31}, "their_changes_from_the_clean_stack": {"Hf142": -0.06, "Hf149": -0.02, "Ta123": 0.11}, "spin_on_the_near_atoms_muB": 0.0, "shift_of_the_oxide's_bands_eV_by_distance_from_that_interface": {"5 Å": 0.2, "7 Å": 0.23, "10 Å": 0.2, "13 Å": 0.15, "15 Å": 0.08}}, "r²SCAN": {"those_edges_as_the_layer_of_defects_shifts_them_eV": {"valence": -3.82, "conduction": 0.76}, "peaks_that_it_adds_in_that_gap": [{"eV": -3.34, "state": "filled", "states_on_the_near_atoms": 0.6, "mostly_on": ["N311"]}, {"eV": -2.08, "state": "filled", "states_on_the_near_atoms": 0.6, "mostly_on": ["N311"]}], "bader_electrons_gained_by_the_electrode": -0.26, "bader_charges": {"N311": -1.6, "Hf142": 2.49, "Hf149": 2.54, "Ta123": 2.15}, "their_changes_from_the_clean_stack": {"Hf142": -0.05, "Hf149": -0.02, "Ta123": 0.11}, "spin_on_the_near_atoms_muB": 0.0, "shift_of_the_oxide's_bands_eV_by_distance_from_that_interface": {"5 Å": 0.19, "7 Å": 0.23, "10 Å": 0.2, "13 Å": 0.14, "15 Å": 0.08}}, "PBEsol": {"those_edges_as_the_layer_of_defects_shifts_them_eV": {"valence": -3.35, "conduction": 0.62}, "peaks_that_it_adds_in_that_gap": [{"eV": -1.88, "state": "filled", "states_on_the_near_atoms": 0.6, "mostly_on": ["N311"]}], "bader_electrons_gained_by_the_electrode": -0.22, "bader_charges": {"N311": -1.51, "Hf142": 2.37, "Hf149": 2.42, "Ta123": 1.99}, "their_changes_from_the_clean_stack": {"Hf142": -0.05, "Hf149": -0.02, "Ta123": 0.09}, "spin_on_the_near_atoms_muB": 0.0, "shift_of_the_oxide's_bands_eV_by_distance_from_that_interface": {"5 Å": 0.18, "7 Å": 0.21, "10 Å": 0.18, "13 Å": 0.13, "15 Å": 0.07}}}, "run_times": ["search of the defect's forms with the learned potential PET-MAD (310 atoms): 318 s on 16 vCPUs (AMD EPYC).", "relaxation with r²SCAN, 5 runs (310 atoms): 148 to 765 s each on 32 vCPUs (AMD EPYC, Intel Xeon).", "single point with r²SCAN, 4 runs (310 atoms): 524 to 1,728 s each on 32 vCPUs (AMD EPYC, Intel Xeon).", "relaxations with a learned potential, and not DFT (310 atoms): 12 s on one shared H100.", "single point with HSE06, 2 runs (310 atoms): 305 to 366 s each on one H200.", "single point with LAK, 2 runs (310 atoms): 1,358 to 3,654 s each on 32 vCPUs (AMD EPYC, Intel Xeon).", "single point with PBEsol, 2 runs (310 atoms): 994 to 1,175 s each on 32 vCPUs (AMD EPYC)."]}